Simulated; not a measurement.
{"formula": "Mg2GeS4", "space_group": "Pnma", "property": "Seebeck coefficient against doping and temperature", "of": {"carriers": "electrons"}, "method": {"name": "Boltzmann equation at a constant relaxation time, on r²SCAN's bands with spin–orbit coupling", "program": "The DFT code and BoltzTraP2 26.3.1", "known_error": "In our only tests with gaps over 1 eV in r²SCAN, on three oxides and TiCoSb, whose gaps reach 2.2 eV, it fell short of all 14 measured coefficients, typically by a third. Our checks add no k-points between the lines that a note describes, so a value can occasionally be off by several times what they show, above all where many bands cross near an edge, as in a supercell."}, "notes": ["Each mass is that of one parabolic band with as many electrons and the same conductivity or Seebeck coefficient.", "The values without an axis are for grains of all orientations side by side.", "While one sign of carrier conducts, the coefficient depends on how the relaxation time changes with energy, and not on its length. The second set of values has scattering in proportion to the density of states, which in doped crystals missed measurements by more, nearly always falling short, and sometimes had the wrong sign.", "The highest power factor is sought among the dopings of 10¹⁷ to 10²¹ per cm³ that give the coefficient the carriers' own sign, and leave the Fermi level within 0.5 eV of the gap.", "Doping only moves the Fermi level in the static crystal's bands, which is crude at 10²¹ per cm³. Phonon drag and polarons are left out, and whether the crystal can be so doped or so heated isn't calculated.", "The remaining notes are on the crystal's structure and ground state.", "The gap in r²SCAN is typically 20 to 30% too narrow, by our tests."], "structure": {"cell": {"a": 12.83, "b": 7.463, "c": 6.024}, "sites": [["Mg", "4a", 0, 0, 0], ["Mg", "4c", 0.2307, 0.25, 0.4957], ["Ge", "4c", 0.4107, 0.25, 0.913], ["S", "4c", 0.0685, 0.25, 0.744], ["S", "4c", 0.4075, 0.25, 0.2763], ["S", "8d", 0.167, 0.5179, 0.2492]], "relaxed_in": "r²SCAN", "starting_structure": "a calculated one from the Materials Project"}, "values": {"net_doping_per_cm3": [1e+18, 1e+19, 1e+20, 1e+21], "seebeck_coefficient_microvolt_per_K": {"300 K": [-491, -297, -129, -32], "600 K": [-594, -396, -209, -63], "900 K": [-649, -451, -258, -89]}, "seebeck_coefficient_with_scattering_by_density_of_states_microvolt_per_K": {"300 K": [-433, -239, -77, -1], "600 K": [-524, -328, -142, -25], "900 K": [-581, -383, -192, -45]}, "seebeck_coefficient_by_axis_microvolt_per_K": {"a": {"300 K": [-492, -297, -130, -17], "600 K": [-592, -395, -206, -41], "900 K": [-639, -441, -246, -61]}, "b": {"300 K": [-498, -304, -137, -48], "600 K": [-610, -413, -227, -84], "900 K": [-671, -473, -280, -109]}, "c": {"300 K": [-485, -290, -121, -14], "600 K": [-576, -379, -190, -40], "900 K": [-627, -429, -235, -70]}}, "conductivity_over_relaxation_time_1e18_per_ohm_m_s": {"300 K": [0.045, 0.44, 4.2, 27], "600 K": [0.039, 0.39, 3.7, 25], "900 K": [0.033, 0.33, 3.2, 23]}, "conductivity_over_relaxation_time_by_axis_1e18_per_ohm_m_s": {"a": {"300 K": [0.031, 0.31, 2.9, 19], "600 K": [0.027, 0.27, 2.6, 16], "900 K": [0.023, 0.22, 2.1, 14]}, "b": {"300 K": [0.049, 0.49, 4.8, 41], "600 K": [0.047, 0.47, 4.6, 40], "900 K": [0.043, 0.43, 4.3, 37]}, "c": {"300 K": [0.054, 0.53, 4.8, 21], "600 K": [0.043, 0.42, 3.9, 20], "900 K": [0.033, 0.33, 3.0, 18]}}, "fermi_level_above_the_conduction_band_bottom_eV": {"300 K": [-0.08, -0.02, 0.07, 0.26], "600 K": [-0.23, -0.1, 0.03, 0.25], "900 K": [-0.4, -0.22, -0.03, 0.23]}, "conductivity_mass_in_electron_masses": {"300 K": [0.63, 0.64, 0.68, 1.0], "600 K": [0.73, 0.73, 0.76, 1.1], "900 K": [0.86, 0.86, 0.89, 1.2]}, "seebeck_mass_in_electron_masses": {"300 K": [0.98, 0.99, 1.1, 1.1], "600 K": [1.1, 1.1, 1.1, 1.1], "900 K": [1.1, 1.1, 1.1, 1.0]}, "highest_power_factor_over_relaxation_time_1e10_W_per_m_K2_s": {"300 K": 7.0, "600 K": 18, "900 K": 26}, "doping_at_that_power_factor_per_cm3": {"300 K": 2e+20, "600 K": 2e+20, "900 K": 3e+20}, "seebeck_coefficient_at_that_power_factor_microvolt_per_K": {"300 K": -107, "600 K": -152, "900 K": -168}, "gap_of_these_bands_eV": 2.78}, "ground_state": {"method": "r²SCAN", "program": "dft", "energy_above_hull_meV_per_atom": 0, "magnetic_order": "none"}, "notes_on_the_results": {"notes": ["The bands have a gap of 2.78 eV, against a gap of 2.78 eV without spin–orbit coupling.", "The sums count the calculated bands' states within 1.2 eV of the band edges, with BoltzTraP2's limit on the Fermi function's argument (fd._FD_XMAX) set to 60. For the second set, our script finds the mean squared velocity at each energy in bins of 0.005 meV, on up to eight randomly shifted k-meshes.", "BoltzTraP2 interpolated the bands from 287 k-points that symmetry leaves distinct, and misses further points near the edges by about 2 meV. The crystal's lattice planes lie up to 12.8 Å apart, so each k-point near a band edge was put on a line of 12 across the zone, at right angles to those planes. As a check, the sums were repeated with lines of half as many, and with a Fourier series that is smoother from one line to the next, each time with other random shifts. That changes the given tables of Seebeck coefficients and conductivities by 3% or less, with a coefficient's size taken as at least 86 μV/K and at most 500."]}, "run_times": {"this_property": ["r²SCAN+SOC single point with band energies, 3 runs (28 atoms, 18 k-points): from 39 s (bands at 24 k-points) to 1.7 min (bands at 102 k-points) on 16 vCPUs (AMD EPYC), summing to 3.2 min.", "r²SCAN+SOC single point with band energies (28 atoms, 18 k-points, bands at 160 k-points): 8.8 min on 16 vCPUs (Intel Xeon).", "BoltzTraP2, band interpolation and Boltzmann transport, 3 runs (28 atoms, 24 bands): from 18 s (287 irreducible k-points) to 22 s (218 irreducible k-points) on 4 vCPUs (AMD EPYC), summing to 61 s.", "Together these used 3.3 vCPU-hours."]}}